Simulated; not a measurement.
{"material": "amorphous InLaO₃ on GaN", "family": "amorphous insulators on GaN and silicon carbide", "design": {"channel": "GaN", "host": "La", "guest": "In", "share": 0.5, "nitrogen": 0}, "what": "one cell of amorphous InLaO₃", "formula": "In20La20O60", "method": "Quenched from the melt with the learned potential PET-MAD, which also gave the vibrations, and relaxed with its cell in r²SCAN (our DFT code). The gap with vibrations is from one snapshot, so its difference from the gap at rest is noisy. A gap is at Γ. It passes over one filled level for every 20 anions, and up to as many empty ones that are spread over fewer than ten atoms. The optical permittivity is from r²SCAN in VASP.", "check_against_measurements": {"summary": "Barriers for holes were compared with 18 photoemission values from three groups, mostly of simple oxides on GaN. A change of insulator within one group's values was 0.63 eV off, against 1.03 eV for predicting no change, but among the metal oxides alone it was hardly better than predicting no change. Barriers for electrons failed the same check (1.6 eV off, no better than no change), and oxynitrides, the interface's own dipole and the other properties are unchecked.", "properties": {"barrier for holes": {"bar": "missed, with an error in a change of 0.63 eV, where 0.5 was allowed and predicting no change gives 1.03", "least_change_taken_as_resolved": "0.65 eV"}}, "failed": {"barrier for electrons": "an error in a change of 1.63 eV, against a bar of 0.50 and 1.60 for predicting no change"}}, "known_limit": "Against 12 measured cases on GaN and SiC, ten of this method's conduction edges were within about 0.8 eV, as often high as low. MgO's was about 3 eV too low, and that of an oxide of Al and Ti 1.5 eV too high. So a change in the barrier for electrons between insulators was no better than predicting none.", "caveats": ["By our own rule, a cell is partly crystallised if its cations' strongest Bragg peak is over half a perfect crystal's. Glassy ones have 0.15 to 0.4 of it, and some lie between.", "The hybrid's gaps of these glasses can miss those of real films by about 2 eV either way. Silica's is 9.9 eV against a measured 8.9 (Afanas'ev and Stesmans, 2000), and MgO's barriers on GaN are 2.3 eV for holes and 0.1 for electrons, against a measured 1.2 and 2.8 (Supardan and colleagues, 2019)."], "quench_ps": 13.8, "partly_crystallised": false, "density_g_cm3": 6.531, "optical_permittivity_zz": 4.322, "gap_ev": {"r2scan": 2.503, "hse06": 3.433, "dielectric_dependent_pbe0": 3.999, "dielectric_dependent_pbe0_with_vibrations": 3.818}, "cations": {"In": {"anions_around": 5.3, "median_bond_angstrom": 2.157}, "La": {"anions_around": 6.85, "median_bond_angstrom": 2.495}}, "largest_force_left_ev_angstrom": 0.028, "structure_from_learned_potential": {"lattice_angstrom": [[11.522, 0.0, 0.0], [0.0, 11.522, 0.0], [0.0, 0.0, 11.522]], "sites_fractional": [["O", 0.0243, 0.9632, 0.8123], ["La", 0.9871, 0.7754, 0.8963], ["O", 0.6017, 0.5245, 0.5752], ["O", 0.7988, 0.504, 0.7132], ["In", 0.019, 0.3226, 0.0349], ["La", 0.6511, 0.792, 0.4027], ["O", 0.4042, 0.115, 0.5378], ["La", 0.3496, 0.6621, 0.2825], ["O", 0.7464, 0.1232, 0.3212], ["O", 0.1649, 0.4104, 0.0897], ["In", 0.4018, 0.4604, 0.817], ["O", 0.1814, 0.0643, 0.3613], ["La", 0.6604, 0.3607, 0.69], ["O", 0.8686, 0.4339, 0.0727], ["O", 0.4426, 0.3607, 0.6662], ["In", 0.5742, 0.2199, 0.9232], ["In", 0.0628, 0.1121, 0.5201], ["In", 0.7585, 0.2868, 0.0909], ["O", 0.4724, 0.7159, 0.4496], ["In", 0.3494, 0.1498, 0.3647], ["O", 0.9418, 0.2056, 0.1638], ["O", 0.7724, 0.9102, 0.7846], ["La", 0.8354, 0.099, 0.8354], ["In", 0.1085, 0.1851, 0.2472], ["O", 0.4511, 0.489, 0.2208], ["O", 0.1336, 0.6844, 0.0148], ["O", 0.9146, 0.9476, 0.0261], ["O", 0.1648, 0.1705, 0.0706], ["O", 0.0398, 0.4763, 0.5894], ["La", 0.5864, 0.4325, 0.3729], ["La", 0.9073, 0.8793, 0.6214], ["O", 0.5844, 0.4909, 0.8609], ["In", 0.0614, 0.0431, 0.9813], ["O", 0.9512, 0.9749, 0.4292], ["O", 0.801, 0.6627, 0.9042], ["O", 0.7192, 0.6018, 0.3672], ["O", 0.7617, 0.7502, 0.567], ["O", 0.011, 0.2385, 0.3962], ["O", 0.489, 0.0585, 0.9641], ["La", 0.0542, 0.3216, 0.7245], ["In", 0.3175, 0.1167, 0.958], ["In", 0.8424, 0.2845, 0.3643], ["In", 0.1978, 0.9499, 0.7542], ["O", 0.0865, 0.8818, 0.2133], ["O", 0.3597, 0.0873, 0.183], ["O", 0.3755, 0.909, 0.7397], ["La", 0.3546, 0.7619, 0.9188], ["O", 0.8879, 0.7012, 0.1578], ["In", 0.2667, 0.9283, 0.1808], ["La", 0.3511, 0.3388, 0.1339], ["O", 0.2468, 0.2939, 0.3029], ["O", 0.7572, 0.3116, 0.8909], ["O", 0.0123, 0.4504, 0.8887], ["O", 0.6285, 0.1568, 0.7552], ["O", 0.5136, 0.9796, 0.365], ["O", 0.7304, 0.3712, 0.2499], ["O", 0.5084, 0.2335, 0.3355], ["La", 0.5668, 0.9583, 0.7838], ["In", 0.8322, 0.4847, 0.8947], ["O", 0.1521, 0.9518, 0.5766], ["O", 0.3686, 0.5425, 0.9849], ["O", 0.2269, 0.9553, 0.9839], ["In", 0.1745, 0.5233, 0.9514], ["O", 0.7028, 0.8967, 0.2165], ["O", 0.2398, 0.1304, 0.7894], ["La", 0.8781, 0.9964, 0.2286], ["O", 0.4157, 0.6359, 0.7381], ["In", 0.1047, 0.8715, 0.4053], ["La", 0.1497, 0.6399, 0.6473], ["O", 0.3937, 0.2854, 0.9192], ["La", 0.6621, 0.6691, 0.7469], ["O", 0.9675, 0.7118, 0.7114], ["O", 0.7147, 0.3084, 0.4969], ["O", 0.0272, 0.7282, 0.4864], ["La", 0.1273, 0.4354, 0.4063], ["O", 0.939, 0.1517, 0.6541], ["O", 0.9974, 0.2004, 0.9033], ["In", 0.4334, 0.5778, 0.5708], ["O", 0.5714, 0.3259, 0.0732], ["La", 0.8687, 0.5802, 0.5258], ["O", 0.7123, 0.1225, 0.0345], ["O", 0.1838, 0.7683, 0.8011], ["O", 0.2203, 0.4689, 0.7837], ["O", 0.9268, 0.4642, 0.3529], ["O", 0.3747, 0.7945, 0.1257], ["La", 0.3893, 0.9023, 0.5231], ["In", 0.3303, 0.2226, 0.6617], ["La", 0.7163, 0.7833, 0.0443], ["In", 0.0619, 0.7008, 0.1802], ["O", 0.1776, 0.2561, 0.5724], ["In", 0.8157, 0.5432, 0.2204], ["O", 0.2774, 0.8434, 0.3558], ["O", 0.5867, 0.9307, 0.5808], ["O", 0.28, 0.5549, 0.4888], ["O", 0.566, 0.7819, 0.8997], ["La", 0.617, 0.1144, 0.4859], ["In", 0.5456, 0.5085, 0.0437], ["O", 0.1629, 0.5974, 0.2771], ["La", 0.5692, 0.0637, 0.1881], ["O", 0.6623, 0.6107, 0.123]]}, "structure_after_r2scan": {"lattice_angstrom": [[12.063, -0.235, 0.091], [-0.235, 11.064, 0.391], [0.091, 0.391, 11.514]], "sites_fractional": [["O", 0.0169, 0.9372, 0.8232], ["La", 0.0032, 0.7317, 0.8879], ["O", 0.6017, 0.5338, 0.5572], ["O", 0.7852, 0.5153, 0.7061], ["In", 0.991, 0.3232, 0.0239], ["La", 0.6574, 0.7993, 0.4146], ["O", 0.3952, 0.1063, 0.5357], ["La", 0.3484, 0.6749, 0.288], ["O", 0.7676, 0.1099, 0.3597], ["O", 0.1529, 0.3631, 0.0771], ["In", 0.4001, 0.4659, 0.8166], ["O", 0.184, 0.0741, 0.3487], ["La", 0.6527, 0.3636, 0.6839], ["O", 0.8608, 0.4323, 0.067], ["O", 0.4377, 0.3694, 0.6638], ["In", 0.551, 0.2223, 0.9375], ["In", 0.0758, 0.1091, 0.5058], ["In", 0.7276, 0.3017, 0.0962], ["O", 0.4799, 0.7111, 0.4352], ["In", 0.3451, 0.1744, 0.3696], ["O", 0.9537, 0.1875, 0.1583], ["O", 0.7481, 0.9227, 0.8098], ["La", 0.8152, 0.101, 0.8816], ["In", 0.1154, 0.2117, 0.2293], ["O", 0.4627, 0.5285, 0.2042], ["O", 0.1518, 0.6725, 0.0175], ["O", 0.8918, 0.9593, 0.0358], ["O", 0.1761, 0.1062, 0.0906], ["O", 0.0349, 0.462, 0.5999], ["La", 0.6, 0.4655, 0.3531], ["La", 0.9021, 0.9088, 0.6455], ["O", 0.5762, 0.4924, 0.8505], ["In", 0.0538, 0.0189, 0.988], ["O", 0.963, 0.9572, 0.4391], ["O", 0.8033, 0.6686, 0.8865], ["O", 0.7492, 0.6233, 0.3613], ["O", 0.7702, 0.7652, 0.5761], ["O", 0.0161, 0.2405, 0.3836], ["O", 0.4614, 0.0474, 0.9617], ["La", 0.0684, 0.2963, 0.7256], ["In", 0.3007, 0.1153, 0.9483], ["In", 0.8493, 0.2848, 0.3835], ["In", 0.1901, 0.9438, 0.756], ["O", 0.0878, 0.8773, 0.219], ["O", 0.3789, 0.119, 0.1975], ["O", 0.3671, 0.9144, 0.7479], ["La", 0.3366, 0.7726, 0.934], ["O", 0.9177, 0.6911, 0.1228], ["In", 0.2532, 0.9654, 0.2068], ["La", 0.367, 0.3587, 0.1364], ["O", 0.2488, 0.3159, 0.2979], ["O", 0.7639, 0.3097, 0.894], ["O", 0.0114, 0.4698, 0.8816], ["O", 0.6116, 0.1635, 0.7783], ["O", 0.5203, 0.9757, 0.3636], ["O", 0.7375, 0.363, 0.2607], ["O", 0.4964, 0.2797, 0.3678], ["La", 0.5531, 0.9584, 0.7916], ["In", 0.8336, 0.4866, 0.8807], ["O", 0.1543, 0.9434, 0.5787], ["O", 0.3623, 0.5434, 0.9804], ["O", 0.2121, 0.943, 0.9459], ["In", 0.1803, 0.5068, 0.9508], ["O", 0.7046, 0.8842, 0.2161], ["O", 0.2292, 0.1413, 0.7795], ["La", 0.8769, 0.9991, 0.2458], ["O", 0.4268, 0.6448, 0.7181], ["In", 0.1062, 0.8591, 0.4144], ["La", 0.1542, 0.6284, 0.6418], ["O", 0.3848, 0.2875, 0.9294], ["La", 0.655, 0.677, 0.7383], ["O", 0.9802, 0.7191, 0.6881], ["O", 0.7224, 0.3105, 0.5081], ["O", 0.0581, 0.68, 0.4528], ["La", 0.1237, 0.4421, 0.4103], ["O", 0.9603, 0.1331, 0.6454], ["O", 0.9989, 0.188, 0.9064], ["In", 0.4343, 0.5602, 0.5638], ["O", 0.5634, 0.3516, 0.0665], ["La", 0.8814, 0.5925, 0.5278], ["O", 0.6769, 0.1262, 0.0501], ["O", 0.1883, 0.7445, 0.7971], ["O", 0.2249, 0.4558, 0.7848], ["O", 0.9306, 0.4667, 0.3528], ["O", 0.3675, 0.8441, 0.1365], ["La", 0.3924, 0.8873, 0.5359], ["In", 0.3288, 0.2255, 0.6463], ["La", 0.7453, 0.7878, 0.0377], ["In", 0.0765, 0.6952, 0.1816], ["O", 0.1857, 0.2592, 0.5548], ["In", 0.8312, 0.5444, 0.2169], ["O", 0.2761, 0.85, 0.3714], ["O", 0.5769, 0.9236, 0.5951], ["O", 0.2821, 0.5595, 0.4888], ["O", 0.5567, 0.7537, 0.938], ["La", 0.6049, 0.1264, 0.4681], ["In", 0.5493, 0.5578, 0.0246], ["O", 0.183, 0.5781, 0.2532], ["La", 0.5313, 0.9904, 0.1639], ["O", 0.6849, 0.5985, 0.123]]}, "run_times": ["r²SCAN and HSE06 on the channel's crystal in our DFT code (4 atoms): 11 s on 16 vCPUs (Intel Xeon).", "melt, quench and vibrations of the glass with PET-MAD, 6 runs (100 atoms): 862 to 1,964 s each on 4 vCPUs (AMD EPYC, Intel Xeon).", "r²SCAN relaxation of the glass in our DFT code, 6 runs (100 atoms): 172 to 938 s each on 16 vCPUs (AMD EPYC, Intel Xeon).", "levels of the glass in our DFT code, once with HSE06 and twice with dielectric-dependent PBE0, 6 runs (100 atoms): 306 to 519 s each on 16 vCPUs (AMD EPYC, Intel Xeon).", "melt and quench of the insulator on the channel with PET-MAD, 10 runs (282 atoms): 583 to 1,349 s each on 16 vCPUs (AMD EPYC, Intel Xeon).", "r²SCAN relaxation of the stack in our DFT code, 10 runs (372 atoms): 438 to 1,055 s each on 16 vCPUs (AMD EPYC, Intel Xeon)."]}